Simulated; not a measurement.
{"formula": "Ag2HgSnTeS3", "space_group": "Cm", "property": "Seebeck coefficient against doping and temperature", "of": {"carriers": "holes"}, "method": {"name": "Boltzmann equation at a constant relaxation time, on r²SCAN's bands with spin–orbit coupling and without rVV10", "program": "The DFT code and BoltzTraP2 26.3.1", "known_error": "In our tests on six undoped semimetals at 300 K, it had the wrong sign in four, and missed the measured coefficients by 9 to 177 μV/K. In later tests with the DFT code on ScAs and WSi₂, whose bands overlap by over 1 eV, it had the right signs, and missed their small coefficients by up to 7 μV/K. In our tests on 18 doped crystals with gaps under 1 eV in r²SCAN, it missed 76 measured coefficients by 24 μV/K in the median, and nine in ten by under 100."}, "notes": ["BoltzTraP2 interpolated the bands from 492 k-points that symmetry leaves distinct, and misses further points near the edges by about 2 meV.", "The undoped values hang on the gap, and the coefficient above all on the assumption that electrons and holes have the same relaxation time.", "Each mass is that of one parabolic band with as many holes and the same conductivity or Seebeck coefficient. Those are of the holes alone, and count the undoped crystal's own among them.", "While one sign of carrier conducts, the coefficient depends on how the relaxation time changes with energy, and not on its length. The second set of values has scattering in proportion to the density of states, which in doped crystals missed measurements by more, nearly always falling short, and sometimes had the wrong sign.", "The highest power factor is sought among the dopings of 10¹⁷ to 10²¹ per cm³ that give the coefficient the carriers' own sign, and leave the Fermi level within 0.5 eV of the gap.", "Doping only moves the Fermi level in the static crystal's bands, which is crude at 10²¹ per cm³. Phonon drag and polarons are left out, and whether the crystal can be so doped or so heated isn't calculated.", "The remaining notes are on the crystal's structure and ground state.", "The ground state's two gaps alone don't show whether spin–orbit coupling has inverted the bands.", "r²SCAN+rVV10 puts Cu's and Ag's filled d levels too high, so such a compound's gap is typically 0.6 to 1.1 eV too narrow, and can close."], "caution": "Some of these results are doubtful; see the notes after them.", "values": {"net_doping_per_cm3": [1e+18, 1e+19, 1e+20, 1e+21], "seebeck_coefficient_microvolt_per_K": {"300 K": [99, 376, 202, 55], "600 K": [-61, 86, 262, 99], "900 K": [-58, -18, 226, 130]}, "seebeck_coefficient_with_scattering_by_density_of_states_microvolt_per_K": {"300 K": [-259, -198, 138, 31], "600 K": [-101, -142, -160, 59], "900 K": [-73, -86, -153, 19]}, "seebeck_coefficient_by_axis_microvolt_per_K": {"best conducting": {"300 K": [270, 385, 202, 57], "600 K": [47, 225, 272, 102], "900 K": [46, 108, 276, 131]}, "second": {"300 K": [-52, 356, 197, 42], "600 K": [-128, -45, 233, 80], "900 K": [-127, -112, 122, 112]}, "third": {"300 K": [-258, 240, 218, 42], "600 K": [-162, -176, 148, 110], "900 K": [-143, -149, -59, 184]}}, "conductivity_over_relaxation_time_1e18_per_ohm_m_s": {"300 K": [0.1, 0.4, 3.8, 29], "600 K": [1.0, 0.89, 3.3, 27], "900 K": [2.6, 2.3, 3.4, 24]}, "conductivity_over_relaxation_time_by_axis_1e18_per_ohm_m_s": {"best conducting": {"300 K": [0.18, 0.98, 9.4, 73], "600 K": [1.4, 1.5, 8.1, 67], "900 K": [3.3, 3.3, 7.8, 61]}, "second": {"300 K": [0.073, 0.19, 1.7, 12], "600 K": [0.93, 0.65, 1.5, 10], "900 K": [2.4, 2.0, 1.7, 8.8]}, "third": {"300 K": [0.054, 0.035, 0.29, 2.4], "600 K": [0.83, 0.49, 0.33, 2.2], "900 K": [2.0, 1.7, 0.75, 2.3]}}, "undoped_seebeck_coefficient_microvolt_per_K": {"300 K": -131, "600 K": -73, "900 K": -61}, "undoped_seebeck_coefficient_with_scattering_by_density_of_states_microvolt_per_K": {"300 K": -192, "600 K": -95, "900 K": -71}, "undoped_seebeck_coefficient_by_axis_microvolt_per_K": {"best conducting": {"300 K": -26, "600 K": 25, "900 K": 39}, "second": {"300 K": -187, "600 K": -132, "900 K": -128}, "third": {"300 K": -234, "600 K": -158, "900 K": -142}}, "undoped_conductivity_over_relaxation_time_1e18_per_ohm_m_s": {"300 K": 0.14, "600 K": 1.1, "900 K": 2.6}, "undoped_conductivity_over_relaxation_time_by_axis_1e18_per_ohm_m_s": {"best conducting": {"300 K": 0.19, "600 K": 1.4, "900 K": 3.3}, "second": {"300 K": 0.13, "600 K": 1.0, "900 K": 2.4}, "third": {"300 K": 0.12, "600 K": 0.89, "900 K": 2.1}}, "undoped_carriers_of_each_sign_per_cm3": {"300 K": 4.4e+17, "600 K": 4.5e+18, "900 K": 1.4e+19}, "fermi_level_below_the_valence_band_top_eV": {"300 K": [-0.11, -0.05, 0.01, 0.15], "600 K": [-0.2, -0.16, -0.04, 0.13], "900 K": [-0.27, -0.24, -0.11, 0.11]}, "conductivity_mass_in_electron_masses": {"300 K": [0.71, 0.71, 0.74, 0.97], "600 K": [0.85, 0.85, 0.87, 1.1], "900 K": [0.99, 1.0, 1.0, 1.2]}, "seebeck_mass_in_electron_masses": {"300 K": [2.1, 2.1, 2.1, 1.9], "600 K": [2.0, 2.0, 2.0, 1.8], "900 K": [1.8, 1.8, 1.8, 1.7]}, "highest_power_factor_over_relaxation_time_1e10_W_per_m_K2_s": {"300 K": 16, "600 K": 32, "900 K": 43}, "doping_at_that_power_factor_per_cm3": {"300 K": 2e+20, "600 K": 4e+20, "900 K": 6e+20}, "seebeck_coefficient_at_that_power_factor_microvolt_per_K": {"300 K": 158, "600 K": 165, "900 K": 164}, "gap_of_these_bands_eV": 0.14}, "structure": {"cell": {"a": 8.44, "b": 8.132, "c": 7.344, "beta": 124.21}, "sites": [["Ag", "4b", 0, 0.204, 0], ["Hg", "2a", 0.4547, 0, 0.4688], ["Sn", "2a", 0.9543, 0, 0.4653], ["Te", "2a", 0.3462, 0, 0.7582], ["S", "2a", 0.8293, 0, 0.6902], ["S", "4b", 0.3541, 0.2622, 0.2224]], "relaxed_in": "r²SCAN+rVV10", "starting_structure": "a calculated one from the Open Quantum Materials Database"}, "ground_state": {"method": "r²SCAN+rVV10", "program": "dft", "energy_above_hull_meV_per_atom": 49, "magnetic_order": "none"}, "notes_on_the_results": {"notes": ["The undoped crystal's own electrons and holes change the coefficient by 10 μV/K or more up to 10¹⁹ per cm³ at 300 K, up to 10²⁰ at 600 K and up to 10²⁰ at 900 K, and the second set's often at heavier doping and lower temperature too. Those values, of which some even have their sign reversed, hang on the gap, and on giving electrons and holes the same relaxation time. r²SCAN usually makes a gap too narrow. HSE06 gives these bands a gap of 0.66 eV.", "The bands have a gap of 0.14 eV, against a gap of 0.14 eV without spin–orbit coupling. A narrow gap or an overlap can change much with the method, and these results with it.", "Within 0.3 eV of their top, the valence bands have maxima at a point near k = (0.53, 0, −0.15) (one valley, in one spin–orbit branch). Here k is in the reciprocal axes of the conventional cell. Valleys with a barrier of under 15 meV between them count as one. Where the coupling parts the spins, a valley that is named for a point may lie beside it.", "The values without an axis are for grains of all orientations side by side. In so low a symmetry the axes are the conductivity's principal ones, which are found anew at each doping and temperature. It can conduct under 5% as well along the third as it does at best, so the coefficient there is of little use, and a few carriers of the other sign can set it."]}, "run_times": {"this_property": ["r²SCAN single point, 2 runs (8 atoms): 10 s (45 k-points) and 14 s (180 k-points) on 4 vCPUs (AMD EPYC).", "r²SCAN single point with band energies (8 atoms, 120 k-points, bands at 195 k-points): 13 s on 16 vCPUs (AMD EPYC).", "r²SCAN single point with band energies, 2 runs (8 atoms, 120 k-points): 11 s (bands at 21 k-points) and 42 s (bands at 5 k-points) on 4 vCPUs.", "r²SCAN+SOC single point with band energies, 4 runs (8 atoms, 100 k-points): from 22 s (bands at 32 k-points) to 78 s (bands at 260 k-points) on 16 vCPUs (AMD EPYC), summing to 3.2 min.", "BoltzTraP2, band interpolation and Boltzmann transport (8 atoms, 8 bands, 492 irreducible k-points): 16 s on 4 vCPUs (AMD EPYC).", "BoltzTraP2, band interpolation and search for valleys (8 atoms, 8 bands, 492 irreducible k-points): 15 s on 4 vCPUs (AMD EPYC).", "Together these used 62 vCPU-minutes."]}}